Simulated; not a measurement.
{"material": "RuAl(110) on B-ended NbB₂(0001) (aluminium diboride structure)", "family": "metal films on borides", "design": {"metal": "RuAl(110)", "substrate": "NbB2(0001):B"}, "interface": "RuAl(110) on B-ended NbB₂(0001) (aluminium diboride structure)", "metal_structure": "caesium chloride", "model": "A clean film on a clean face, at 0 K. It is strained to a common cell with at least six of its atoms to a layer, and never to a smaller one or a multiple of that, even where the two lattices match, so it usually meets the face at many different sites. The work of adhesion is the work to part them, or twice the metal's surface energy if that is less. The contact angle follows from it by the Young–Dupré equation.", "method": "r²SCAN+rVV10 with PAW at 450 eV, in the DFT code. The learned potential PET-MAD searched for the face's reconstruction and the film's placing, and DFT relaxed the lowest that it found, with the ceramic's lower half held and the film's outer layers rigid. There is no dipole correction. Each material's crystal and surface energy, and an insulator's band edges, were calculated once beforehand, and aren't among this design's timed runs.", "check_against_measurements": {"summary": "The work of adhesion was compared with published wetting, mostly read at second hand (Samsonov 1973, Passerone 2006 and 2007, and others). Nearly all is of liquid drops, whose works were divided by 0.78, the median ratio of the liquids' measured tensions to the calculated surface energies. On 18 pairs, changes were 1.21 J/m² off, against 1.36 for predicting none. All 18 were calculated to wet fully, though 13 were measured at over 90°, perhaps on oxidised faces. Each value is then twice the metal's surface energy, whatever the substrate. With one disputed pair, Cu on TiB₂, the method is no better than predicting no change. The height is unchecked. Those pairs are all on TiB₂, ZrB₂ and HfB₂, so the other borides are unchecked, as are films of Sb, Bi and compounds.", "properties": {"work of adhesion": {"bar": "missed, with an error in a change of 1.21 J/m² where at most 0.45 was allowed, and 55% of signs right where 80% were needed", "least_change_taken_as_resolved": "1.3 J/m²"}}}, "known_limit": "The work to part is the strained film's, while the metal's surface energy is the unstrained one. The contact angle, the cap on the work of adhesion and any interface energy therefore mix the two, and may be biased where the strain changes the film's area by over 5%, as it does in this cell. The size of that bias wasn't calculated.", "warnings": ["The film is perfectly ordered, and none of its elements is let gather at a face. Its contact angle is only formal."], "work_of_adhesion_J_per_m2": 4.42, "work_to_part_J_per_m2": 4.42, "work_to_part_before_sides_relax_J_per_m2": 4.94, "work_to_part_by_PET_MAD_J_per_m2": 3.73, "given_back_as_sides_relax_J_per_m2": {"film": 0.33, "ceramic": 0.19}, "contact_angle_degrees": 50, "metal_surface_energy_J_per_m2": 2.7, "ceramic_surface_energy_mean_of_both_faces_J_per_m2": 3.32, "first_layer_above_highest_ceramic_atom_angstrom": 1.76, "first_layer_to_nearest_ceramic_atom": {"Al–B": {"least_angstrom": 2.19, "mean_angstrom": 2.27, "film_atoms": 6, "film_atoms_near_the_least": 6, "near_means_within_angstrom": 0.35}, "Al–Nb": {"least_angstrom": 3.76, "mean_angstrom": 3.9, "film_atoms": 6, "film_atoms_near_the_least": 6, "near_means_within_angstrom": 0.35}, "Ru–B": {"least_angstrom": 2.05, "mean_angstrom": 2.12, "film_atoms": 6, "film_atoms_near_the_least": 6, "near_means_within_angstrom": 0.35}, "Ru–Nb": {"least_angstrom": 3.0, "mean_angstrom": 3.67, "film_atoms": 6, "film_atoms_near_the_least": 1, "near_means_within_angstrom": 0.35}}, "in_the_top_angstrom_of_a_cell_of_the_bare_face": "2 B", "area_angstrom2": 83.2, "film_principal_strains": [0.0627, 0.0412], "angle_as_laid_between_film_shortest_in_plane_bond_and_face_shortest_repeat_degrees": 19.1, "k_mesh": [5, 2, 1], "crystals": ["RuAl is indexed in Pm-3m, with a = 2.977 Å, as DFT relaxed it. It started from the Crystallography Open Database's entry 1527371, which PET-MAD relaxed first."], "structure_relaxed_by_PET_MAD": {"cell_angstrom": [[4.65, 2.684, 0.0], [-7.749, 13.422, 0.0], [0.0, 0.0, 27.338]], "elements": ["B", "B", "B", "B", "B", "B", "B", "B", "B", "B", "B", "B", "B", "B", "B", "B", "B", "B", "B", "B", "Nb", "Nb", "Nb", "Nb", "Nb", "Nb", "Nb", "Nb", "Nb", "Nb", "B", "B", "B", "B", "B", "B", "B", "B", "B", "B", "B", "B", "B", "B", "B", "B", "B", "B", "B", "B", "Nb", "Nb", "Nb", "Nb", "Nb", "Nb", "Nb", "Nb", "Nb", "Nb", "B", "B", "B", "B", "B", "B", "B", "B", "B", "B", "B", "B", "B", "B", "B", "B", "B", "B", "B", "B", "Nb", "Nb", "Nb", "Nb", "Nb", "Nb", "Nb", "Nb", "Nb", "Nb", "Al", "Al", "Al", "Al", "Al", "Al", "Ru", "Ru", "Ru", "Ru", "Ru", "Ru", "Al", "Al", "Al", "Al", "Al", "Al", "Ru", "Ru", "Ru", "Ru", "Ru", "Ru", "Al", "Al", "Al", "Al", "Al", "Al", "Ru", "Ru", "Ru", "Ru", "Ru", "Ru", "Al", "Al", "Al", "Al", "Al", "Al", "Ru", "Ru", "Ru", "Ru", "Ru", "Ru"], "positions_angstrom": [[-1.5, 11.656, 13.759], [-4.692, 11.718, 13.758], [-0.014, 8.822, 13.727], [-3.118, 8.936, 13.688], [1.512, 6.223, 13.804], [-1.529, 6.265, 13.639], [3.099, 3.561, 13.579], [0.008, 3.542, 13.747], [-3.038, 14.359, 13.724], [1.567, 0.854, 13.736], [-4.673, 9.882, 13.7], [-3.095, 12.613, 13.687], [-3.113, 7.134, 13.886], [-1.538, 9.788, 13.767], [-1.551, 4.478, 13.777], [0.004, 7.106, 13.53], [-0.021, 1.732, 13.746], [1.556, 4.437, 13.651], [-6.191, 12.552, 13.508], [3.115, 1.814, 13.769], [-6.19, 10.742, 11.987], [-4.637, 13.445, 11.972], [-4.649, 8.049, 12.053], [-3.086, 10.758, 12.083], [-3.108, 5.372, 11.997], [-1.562, 8.06, 12.02], [-1.56, 2.689, 12.037], [-0.02, 5.35, 11.979], [0.004, 0.006, 11.971], [1.544, 2.678, 12.003], [-1.546, 11.628, 10.352], [-4.633, 11.632, 10.346], [-0.009, 8.952, 10.347], [-3.105, 8.954, 10.351], [1.546, 6.263, 10.34], [-1.556, 6.266, 10.33], [3.092, 3.584, 10.337], [-0.007, 3.57, 10.329], [-3.094, 14.317, 10.322], [1.551, 0.9, 10.323], [-4.638, 9.842, 10.351], [-3.092, 12.522, 10.334], [-3.106, 7.159, 10.35], [-1.559, 9.849, 10.355], [-1.557, 4.469, 10.335], [-0.007, 7.16, 10.33], [-0.007, 1.795, 10.332], [1.547, 4.469, 10.341], [-6.189, 12.529, 10.326], [3.098, 1.792, 10.321], [-6.199, 10.738, 8.665], [-4.65, 13.422, 8.665], [-4.65, 8.053, 8.665], [-3.1, 10.738, 8.665], [-3.1, 5.369, 8.665], [-1.55, 8.053, 8.665], [-1.55, 2.684, 8.665], [0.0, 5.369, 8.665], [0.0, 0.0, 8.665], [1.55, 2.684, 8.665], [-1.55, 11.632, 6.991], [-4.65, 11.632, 6.991], [-0.0, 8.948, 6.991], [-3.1, 8.948, 6.991], [1.549, 6.264, 6.991], [-1.55, 6.264, 6.991], [3.099, 3.579, 6.991], [-0.0, 3.579, 6.991], [-3.1, 14.317, 6.991], [1.549, 0.895, 6.991], [-4.649, 9.843, 6.991], [-3.099, 12.528, 6.991], [-3.099, 7.159, 6.991], [-1.549, 9.843, 6.991], [-1.549, 4.474, 6.991], [0.001, 7.159, 6.991], [0.001, 1.79, 6.991], [1.55, 4.474, 6.991], [-6.199, 12.528, 6.991], [3.1, 1.79, 6.991], [-6.199, 10.738, 5.5], [-4.649, 13.422, 5.5], [-4.65, 8.054, 5.5], [-3.1, 10.738, 5.5], [-3.1, 5.369, 5.5], [-1.55, 8.054, 5.5], [-1.55, 2.685, 5.5], [0.0, 5.369, 5.5], [0.0, 0.0, 5.5], [1.55, 2.685, 5.5], [3.066, 5.893, 15.764], [5.872, 4.606, 15.748], [4.826, 9.917, 15.764], [-0.926, 12.613, 15.789], [2.086, 11.099, 15.823], [0.871, 16.678, 15.767], [5.423, 7.295, 15.599], [3.533, 3.262, 15.593], [2.536, 8.551, 15.62], [1.531, 13.538, 15.068], [-0.276, 9.871, 15.568], [-1.471, 15.295, 15.556], [3.937, 7.916, 17.742], [6.772, 6.574, 17.699], [1.088, 9.24, 17.755], [0.03, 14.594, 17.698], [2.88, 13.262, 17.701], [-2.813, 15.963, 17.739], [4.457, 5.237, 17.722], [-0.486, 17.281, 17.707], [1.616, 6.577, 17.723], [0.576, 11.94, 17.636], [3.443, 10.584, 17.734], [-2.312, 13.242, 17.664], [3.021, 5.891, 19.732], [5.863, 4.549, 19.732], [4.829, 9.918, 19.732], [-0.853, 12.602, 19.732], [1.988, 11.26, 19.732], [0.955, 16.629, 19.732], [5.346, 7.234, 19.732], [3.538, 3.207, 19.732], [2.505, 8.576, 19.732], [1.471, 13.944, 19.732], [-0.337, 9.918, 19.732], [-1.37, 15.287, 19.732], [3.925, 7.905, 21.838], [6.767, 6.562, 21.838], [1.084, 9.247, 21.838], [0.051, 14.616, 21.838], [2.892, 13.274, 21.838], [-2.791, 15.958, 21.838], [4.442, 5.22, 21.838], [-0.466, 17.3, 21.838], [1.6, 6.562, 21.838], [0.567, 11.931, 21.838], [3.409, 10.589, 21.838], [-2.274, 13.273, 21.838]]}, "structure_relaxed_by_DFT": {"cell_angstrom": [[4.65, 2.684, 0.0], [-7.749, 13.422, 0.0], [0.0, 0.0, 27.338]], "elements": ["B", "B", "B", "B", "B", "B", "B", "B", "B", "B", "B", "B", "B", "B", "B", "B", "B", "B", "B", "B", "Nb", "Nb", "Nb", "Nb", "Nb", "Nb", "Nb", "Nb", "Nb", "Nb", "B", "B", "B", "B", "B", "B", "B", "B", "B", "B", "B", "B", "B", "B", "B", "B", "B", "B", "B", "B", "Nb", "Nb", "Nb", "Nb", "Nb", "Nb", "Nb", "Nb", "Nb", "Nb", "B", "B", "B", "B", "B", "B", "B", "B", "B", "B", "B", "B", "B", "B", "B", "B", "B", "B", "B", "B", "Nb", "Nb", "Nb", "Nb", "Nb", "Nb", "Nb", "Nb", "Nb", "Nb", "Al", "Al", "Al", "Al", "Al", "Al", "Ru", "Ru", "Ru", "Ru", "Ru", "Ru", "Al", "Al", "Al", "Al", "Al", "Al", "Ru", "Ru", "Ru", "Ru", "Ru", "Ru", "Al", "Al", "Al", "Al", "Al", "Al", "Ru", "Ru", "Ru", "Ru", "Ru", "Ru", "Al", "Al", "Al", "Al", "Al", "Al", "Ru", "Ru", "Ru", "Ru", "Ru", "Ru"], "positions_angstrom": [[-1.508, 11.677, 13.694], [-4.682, 11.709, 13.694], [-0.01, 8.85, 13.664], [-3.104, 8.939, 13.634], [1.515, 6.229, 13.762], [-1.523, 6.274, 13.606], [3.087, 3.569, 13.554], [0.002, 3.556, 13.682], [-3.045, 14.358, 13.694], [1.56, 0.865, 13.698], [-4.672, 9.881, 13.654], [-3.099, 12.602, 13.632], [-3.09, 7.137, 13.839], [-1.524, 9.802, 13.731], [-1.55, 4.481, 13.732], [0.008, 7.114, 13.474], [-0.025, 1.738, 13.709], [1.544, 4.452, 13.598], [-6.184, 12.548, 13.499], [3.106, 1.816, 13.714], [-6.197, 10.742, 11.949], [-4.642, 13.441, 11.948], [-4.655, 8.055, 12.006], [-3.09, 10.755, 12.016], [-3.108, 5.362, 11.973], [-1.55, 8.063, 11.967], [-1.544, 2.69, 11.992], [-0.02, 5.355, 11.936], [0.004, 0.008, 11.944], [1.538, 2.668, 11.964], [-1.548, 11.629, 10.342], [-4.635, 11.631, 10.341], [-0.007, 8.951, 10.336], [-3.104, 8.955, 10.334], [1.546, 6.264, 10.337], [-1.554, 6.266, 10.324], [3.092, 3.58, 10.327], [-0.001, 3.572, 10.32], [-3.092, 14.316, 10.318], [1.55, 0.894, 10.321], [-4.638, 9.843, 10.337], [-3.093, 12.521, 10.323], [-3.104, 7.162, 10.343], [-1.559, 9.849, 10.347], [-1.553, 4.474, 10.329], [-0.001, 7.164, 10.312], [-0.009, 1.791, 10.318], [1.547, 4.472, 10.329], [-6.188, 12.529, 10.315], [3.099, 1.795, 10.319], [-6.199, 10.738, 8.665], [-4.65, 13.422, 8.665], [-4.65, 8.053, 8.665], [-3.1, 10.738, 8.665], [-3.1, 5.369, 8.665], [-1.55, 8.053, 8.665], [-1.55, 2.684, 8.665], [0.0, 5.369, 8.665], [0.0, 0.0, 8.665], [1.55, 2.684, 8.665], [-1.55, 11.632, 6.991], [-4.65, 11.632, 6.991], [-0.0, 8.948, 6.991], [-3.1, 8.948, 6.991], [1.549, 6.264, 6.991], [-1.55, 6.264, 6.991], [3.099, 3.579, 6.991], [-0.0, 3.579, 6.991], [-3.1, 14.317, 6.991], [1.549, 0.895, 6.991], [-4.649, 9.843, 6.991], [-3.099, 12.528, 6.991], [-3.099, 7.159, 6.991], [-1.549, 9.843, 6.991], [-1.549, 4.474, 6.991], [0.001, 7.159, 6.991], [0.001, 1.79, 6.991], [1.55, 4.474, 6.991], [-6.199, 12.528, 6.991], [3.1, 1.79, 6.991], [-6.199, 10.738, 5.5], [-4.649, 13.422, 5.5], [-4.65, 8.054, 5.5], [-3.1, 10.738, 5.5], [-3.1, 5.369, 5.5], [-1.55, 8.054, 5.5], [-1.55, 2.685, 5.5], [0.0, 5.369, 5.5], [0.0, 0.0, 5.5], [1.55, 2.685, 5.5], [3.091, 5.875, 15.718], [5.907, 4.628, 15.702], [4.796, 9.88, 15.697], [-0.907, 12.59, 15.729], [2.102, 11.068, 15.767], [0.895, 16.616, 15.718], [5.441, 7.275, 15.556], [3.565, 3.239, 15.554], [2.547, 8.504, 15.584], [1.54, 13.518, 15.016], [-0.232, 9.788, 15.547], [-1.486, 15.318, 15.55], [3.942, 7.884, 17.677], [6.799, 6.558, 17.636], [1.098, 9.204, 17.704], [0.047, 14.559, 17.623], [2.883, 13.229, 17.64], [-2.804, 15.947, 17.689], [4.477, 5.217, 17.66], [-0.465, 17.256, 17.636], [1.611, 6.55, 17.648], [0.576, 11.892, 17.576], [3.444, 10.552, 17.686], [-2.29, 13.218, 17.614], [3.031, 5.865, 19.663], [5.872, 4.523, 19.663], [4.839, 9.892, 19.663], [-0.844, 12.576, 19.663], [1.998, 11.234, 19.663], [0.964, 16.603, 19.663], [5.356, 7.207, 19.663], [3.548, 3.181, 19.663], [2.514, 8.55, 19.663], [1.481, 13.918, 19.663], [-0.327, 9.892, 19.663], [-1.36, 15.261, 19.663], [3.935, 7.878, 21.768], [6.776, 6.536, 21.768], [1.094, 9.221, 21.768], [0.06, 14.59, 21.768], [2.902, 13.247, 21.768], [-2.781, 15.932, 21.768], [4.452, 5.194, 21.768], [-0.456, 17.274, 21.768], [1.61, 6.536, 21.768], [0.577, 11.905, 21.768], [3.418, 10.563, 21.768], [-2.264, 13.247, 21.768]]}, "notes_on_the_results": {"warnings": ["The ceramic's top, from which the height is taken, is at its highest B, and 0.22 Å above the bare face's. Of the atoms in its outer 1 Å, 4 of 20 B have risen by 0.11 to 0.22 Å and 2 of 20 B have sunk by 0.12 to 0.14 Å. The rest have kept their heights within 0.1 Å."]}, "run_times": ["search of a film's placings with PET-MAD (138 atoms): 112 s on 16 vCPUs (AMD EPYC).", "r²SCAN+rVV10 relaxation of a slab, 5 runs (48 to 138 atoms): 46 to 474 s each on 16 vCPUs (AMD EPYC, Intel Xeon)."]}